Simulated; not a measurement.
{"formula": "LaSc3(BO3)4", "space_group": "C2/c", "property": "surface energy and band edges", "of": {"face": "(1 1 -1)", "termination": "O, with 2 O at 0.68 Å beneath it as cut"}, "method": {"name": "r²SCAN on a slab, with HSE06 for the band edges that are marked so", "program": "dft", "known_error": "In our tests on ten faces, ionisation energies were on average 0.4 eV off in HSE06 and 0.8 in r²SCAN, and up to 1.1 and 1.7 too low (MgO), and seven faces' affinities 0.3 and 0.4 eV off on average, and up to 0.9 and 1.2; the surface energy is untested."}, "notes": ["The band edges are the crystal's own, and leave out the face's states in the gap.", "The cut breaks 7.9 Sc–O (2.06 to 2.14 Å) and 2.6 La–O (2.49 Å) bonds per nm², for the two new faces together.", "The slab is bare and stoichiometric. A learned potential (PET-OMat) chose its cut and starting positions, from which r²SCAN relaxed it, with its middle held. A reconstruction may have been missed.", "The remaining notes are on the crystal's structure and ground state.", "The gap in r²SCAN is typically 20 to 30% too narrow, by our tests."], "values": {"surface_energy_J_per_m2": 0.88, "ionisation_energy_eV": 6.87, "electron_affinity_eV": 1.88, "ionisation_energy_hse06_eV": 7.68, "electron_affinity_hse06_eV": 1.25, "gap_at_face_eV": 4.21, "filled_surface_states_above_valence_top_eV": 0.44, "empty_surface_states_below_conduction_bottom_eV": 0.34, "tensile_surface_stress_averaged_over_directions_N_per_m": 1.7, "outer_atoms_move_out_from_slab_middle_A": {"O": -0.13}}, "structure": {"cell": {"a": 7.732, "b": 9.886, "c": 12.071, "beta": 105.32}, "sites": [["La", "4e", 0, 0.0372, 0.25], ["Sc", "4e", 0, 0.575, 0.25], ["Sc", "8f", 0.0487, 0.2509, 0.5258], ["B", "8f", 0.2014, 0.3056, 0.2258], ["B", "8f", 0.246, 0.025, 0.0002], ["O", "8f", 0.0684, 0.24, 0.1468], ["O", "8f", 0.0994, 0.0922, 0.9334], ["O", "8f", 0.11, 0.4063, 0.9313], ["O", "8f", 0.1634, 0.2717, 0.7061], ["O", "8f", 0.2025, 0.4428, 0.2417], ["O", "8f", 0.245, 0.1145, 0.4935]], "relaxed_in": "r²SCAN", "starting_structure": "a measured one from the Crystallography Open Database", "slab": {"atoms": 120, "thickness_A": 17.5, "surface_cell": {"a": 6.28, "b": 12.5, "gamma": 77.1}}}, "ground_state": {"method": "r²SCAN", "program": "dft", "energy_above_hull_meV_per_atom": 0, "magnetic_order": "none"}, "notes_on_the_results": {"notes": ["Another cut of this face gives 0.89 J/m².", "The remaining notes are on the crystal's structure and ground state.", "The crystal's relaxation began in space group Cc with 40 atoms in the primitive cell, and ended within 0.03 Å of the higher symmetry of space group C2/c."]}, "run_times": {"this_property": ["The learned potential PET-OMat, first guess at the structure, which DFT may not use (40 atoms): 13 s on 4 vCPUs (Intel Xeon).", "The learned potential PET-OMat, screening and relaxations of candidate slabs, 4 runs: from 15 s (at most 128 atoms) to 24 min (at most 128 atoms, 13 faces) on 16 vCPUs (AMD EPYC), summing to 34 min.", "r²SCAN relaxation in a fixed cell, 8 runs (cell with vacuum): from 32 s (40 atoms, 9 k-points, 6 steps) to 3.1 min (240 atoms, 2 k-points, 9 steps) on 16 vCPUs (Intel Xeon), summing to 14 min.", "r²SCAN single point, 15 runs: from 7 s (40 atoms, 48 k-points) to 2.9 min (160 atoms, 6 k-points, cell with vacuum) on 16 vCPUs, summing to 13 min.", "r²SCAN single point (40 atoms, 4 k-points, cell with vacuum): 29 s on 4 vCPUs (Intel Xeon).", "r²SCAN single point with band energies, 4 runs (cell with vacuum): from 37 s (80 atoms, 16 k-points, bands at 20 k-points) to 14 min (240 atoms, 6 k-points, bands at 12 k-points) on 16 vCPUs, summing to 19 min.", "r²SCAN single point with band energies, 2 runs (40 atoms, bands at 1 k-point): 21 s (18 k-points) and 26 s (12 k-points) on 4 vCPUs (Intel Xeon).", "HSE06 single point with band energies (40 atoms, 12 k-points, bands at 1 k-point): 59 s on 16 vCPUs (Intel Xeon).", "HSE06 single point, 4 runs (cell with vacuum): from 49 s (40 atoms, 4 k-points) to 1.9 min (160 atoms, 2 k-points) on 16 vCPUs, summing to 4.7 min.", "Together these used 23 vCPU-hours.", "These runs were for 4 cuts of its faces together."]}}